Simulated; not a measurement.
{"formula": "TaVC2", "space_group": "R-3m", "property": "relaxed structure and formation energy", "method": {"name": "r²SCAN", "program": "dft", "known_error": "On magnetic metals in our tests, it missed measured formation enthalpies by 0.08 eV per atom and volumes by 2% on average. Its competing phases and elements may have used any of our builds. Put on one zero, their energies agreed within 0.13 meV per atom in nine of ten, but about one magnetic run in fifty ended in another state."}, "notes": ["A learned potential took the relaxation's first steps, and DFT finished it. No distortion of lower symmetry was looked for, except any that an order of spins or orbitals brings, so the crystal may be unstable against one.", "The values with spin–orbit coupling rest on a further run, with no atom moved and the spins started along c. All the others leave it out.", "The hull is built from a list of measured and predicted phases of these elements, in the same method. Most of those were relaxed by a learned potential and then loosely by DFT, which in a few left the potential's cell as it was.", "In our tests the cohesive energies of 22 transition metals missed by 0.4 eV per atom on average, and a compound carries its elements' errors in proportion.", "The states at the Fermi level are averaged over about 0.1 eV.", "The formation energy is relative to bcc Ta, bcc V and graphite.", "Our list of phases has no other structure of this formula, so none was compared.", "The relaxed crystal is itself among the listed phases, one from the Materials Project.", "r²SCAN can give a metal moments that are too large, or that the real one lacks, and can choose the wrong order."], "caution": "Some of these results are doubtful; see the notes after them.", "values": {"formation_energy_eV_per_atom": -0.585, "energy_above_hull_meV_per_atom": 62, "cohesive_energy_eV_per_atom": 7.55, "band_gap_eV": 0.0, "states_at_fermi_level_per_eV_per_atom": 0.35, "unenhanced_sommerfeld_coefficient_mJ_per_K2_per_mol_of_atoms": 0.83, "density_g_per_cm3": 10.49, "volume_Å3_per_atom": 10.13, "magnetic_order": "antiferromagnetic", "kind_of_order_is_decided_in_this_method": true, "net_moment_μB_per_formula_unit": 0.0, "formation_energy_with_spin_orbit_eV_per_atom": -0.582, "band_gap_with_spin_orbit_eV": 0.0, "states_at_fermi_level_with_spin_orbit_per_eV_per_atom": 0.35, "dimensions_of_bonding": 3, "is_polar": false, "nearest_neighbours_Å": {"V–C": 2.14, "Ta–C": 2.19}, "neighbours": {"Ta": "6 C at 2.19 Å, 6 V at 3.05 Å and 6 Ta at 3.07 Å [TaC₆ octahedron]", "V": "6 C at 2.14 Å, 6 Ta at 3.05 Å and 6 V at 3.07 Å [VC₆ octahedron]", "C": "3 V at 2.14 Å and 3 Ta at 2.19 Å"}, "lowest_mixture_of_other_formulas": [{"formula": "TaC", "space_group": "Fm-3m", "share_of_atoms": 0.5, "formation_energy_eV_per_atom": -0.688, "structure_is_from": "the Materials Project"}, {"formula": "V6C5", "space_group": "P3_112", "share_of_atoms": 0.458, "formation_energy_eV_per_atom": -0.662, "structure_is_from": "the Materials Project"}, {"formula": "C", "share_of_atoms": 0.042}], "energy_above_that_mixture_meV_per_atom": 62}, "structure": {"cell": {"a": 3.074, "c": 14.85}, "sites": [["Ta", "3a", 0, 0, 0], ["V", "3b", 0, 0, 0.5], ["C", "6c", 0, 0, 0.2466]], "relaxed_in": "r²SCAN", "before_relaxation": {"source": "a calculated one from the Alexandria database", "space_group": "R-3m", "cell": {"a": 3.08, "c": 14.902}, "sites": [["Ta", "3a", 0, 0, 0], ["V", "3b", 0, 0, 0.5], ["C", "6c", 0, 0, 0.246]]}}, "notes_on_the_results": {"notes": ["Through its 6 C, Ta shares edges with 6 Ta and 6 V, and corners with 6 V. Through its 6 C, V shares edges with 6 Ta and 6 V, and corners with 6 Ta.", "In its magnetic order, a distortion strains the crystal by up to 0.2%, which is averaged out in the structure that is given."]}, "run_times": {"relaxation_and_ground_state": ["The learned potential PET-OMat, first guess at the structure, which DFT may not use (4 atoms): 8 s on 4 vCPUs (Intel Xeon).", "r²SCAN single point, 8 runs: from 3 s (4 atoms, 256 k-points, spin-polarised) to 25 s (8 atoms, 432 k-points, spin-polarised, light settings) on 4 vCPUs, summing to 61 s.", "r²SCAN single point (8 atoms, 2,662 k-points, spin-polarised): 22 s on 16 vCPUs (Intel Xeon).", "r²SCAN relaxation, 4 runs (spin-polarised): from 13 s (4 atoms, 864 k-points, 5 steps) to 59 s (4 atoms, 5,324 k-points, 6 steps) on 4 vCPUs (Intel Xeon), summing to 1.9 min.", "r²SCAN relaxation, 3 runs (4 atoms, 5,324 k-points, spin-polarised, 6 steps): 10 to 30 s each on 16 vCPUs, summing to 58 s.", "r²SCAN relaxation (8 atoms, 2,662 k-points, spin-polarised, 5 steps): 5 s on one H100 GPU.", "r²SCAN single point with band energies (8 atoms, 2,662 k-points, bands at 684 k-points, spin-polarised): 77 s on 4 vCPUs (Intel Xeon 6975P-C).", "r²SCAN single point with density of states (8 atoms, 250 k-points, 2,000-point k-mesh for the density of states, spin-polarised): 18 s on 4 vCPUs (Intel Xeon 6975P-C).", "r²SCAN+SOC single point with density of states (8 atoms, 250 k-points, 2,000-point k-mesh for the density of states): 12 s on one H100 GPU.", "Together these used 40 vCPU-minutes and 17 s of an H100."]}}